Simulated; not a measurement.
{"formula": "NaRuCl5", "space_group": "C2/c", "property": "effective masses", "method": {"name": "r²SCAN+rVV10 without spin–orbit coupling or phonons, as the bare bands' conductivity masses, averaged over each edge's carriers at 300 K", "program": "The DFT code and BoltzTraP2 26.3.1"}, "notes": ["A carrier's mass is the harmonic mean over directions.", "The distance to the next band is the least at one k-point, among the states within 0.1 eV of the edge.", "Spin–orbit coupling splits a degenerate valence top, and can make the holes' density-of-states mass lighter.", "The moments are held in their order, which a real crystal may have lost at 300 K. Another order, even of nearly the same energy, can halve or double a heavy mass.", "Values are capped at 50 mₑ. A heavier mass is only rough, and the interpolation's noise can make it far too light.", "The remaining notes are on the crystal's structure and ground state.", "Without a U, the gap in r²SCAN+rVV10 of a compound with moments on an open d shell can be several times too narrow.", "r²SCAN+rVV10 can choose the wrong magnetic order, or give one to a crystal that really has none."], "caution": "Some of these results are doubtful; see the notes after them.", "structure": {"cell": {"a": 7.433, "b": 10.572, "c": 8.471, "beta": 105.38}, "sites": [["Na", "4e", 0, 0.4001, 0.25], ["Ru", "4a", 0, 0, 0], ["Cl", "4e", 0, 0.1002, 0.25], ["Cl", "8f", 0.1292, 0.1842, 0.6225], ["Cl", "8f", 0.1993, 0.4204, 0.9716]], "relaxed_in": "r²SCAN+rVV10", "starting_structure": "a calculated one from the Alexandria database"}, "values": {"electron_mass_mₑ": 40, "electron_masses_by_direction_mₑ": {"at 5° from the normal to the bc plane": 26, "at 5° from c": 49, "along b": "over 50"}, "electron_density_of_states_mass_mₑ": 16, "effective_density_of_conduction_states_at_300_K_per_cm3": 1.6e+21, "distance_to_the_next_conduction_band_of_its_spin_eV": 0.0, "hole_mass_mₑ": 6.0, "hole_masses_by_direction_mₑ": {"at 18° from [10−1]": 3.8, "at 10° from [101]": 6.8, "along b": 12}, "hole_density_of_states_mass_mₑ": 7.1, "effective_density_of_valence_states_at_300_K_per_cm3": 4.8e+20, "distance_to_the_next_valence_band_of_its_spin_eV": 0.0}, "ground_state": {"method": "r²SCAN+rVV10", "program": "dft", "energy_above_hull_meV_per_atom": 50, "magnetic_order": "antiferromagnetic"}, "notes_on_the_results": {"notes": ["Electrons: 26.5 mₑ at 5° from the normal to the bc plane, 49.4 at 5° from c and 60 along b, with a harmonic mean of 40.2. Their density-of-states mass, with all bands and valleys, is 16.2 mₑ. At the edge's own wavevector, the next band of its spin lies 0.04 eV higher. Among the states within 0.1 eV of the edge, that vertical distance falls to zero.", "Two bands of one spin meet at the valence top, to within 5 meV.", "The gap of these bands, 0.42 eV, is well under HSE06's, 1.57, so their edges may be other states than the real ones, or have other shapes.", "The magnetic cell is twice as large as the crystal's primitive cell. That folds the bands, so the next band can be the same one, brought from another wavevector.", "The remaining notes are on the crystal's structure and ground state.", "The crystal's relaxation moved far from the starting structure.", "The crystal's strongest bonds, judged by their lengths, formed layers before its relaxation, and now form a three-dimensional network.", "The ground state leaves out spin–orbit coupling, which is strong on Ru, and can change or remove the moments, and with them the order and any gap."], "on_the_method": {"known_error": "We have no test on magnets or on bands as narrow as its electrons' and holes', whose masses depend strongly on the functional, and whose real carriers often hop as small polarons."}}, "run_times": {"this_property": ["r²SCAN+rVV10 single point with band energies, 6 runs (28 atoms, 144 k-points, spin-polarised): from 53 s (bands at 32 k-points) to 4.5 min (bands at 320 k-points) on 16 vCPUs, summing to 14 min.", "BoltzTraP2, band interpolation and Boltzmann transport (28 atoms, 14 bands, 264 irreducible k-points): 4 s on 4 vCPUs (AMD EPYC).", "Together these used 3.7 vCPU-hours."]}}